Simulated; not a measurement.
{"formula": "La2MnScS6", "space_group": "P2_1/c", "property": "Bader charges", "method": {"name": "r²SCAN, with Bader's analysis of the density", "program": "our DFT code", "known_error": "In our tests on over 100 crystals, our DFT code's and VASP's mean charges of an element differed by 0.01 e in the median, and by about 0.3 e at most, in perchlorates, where our DFT code's match a calculation with all the electrons."}, "notes": ["Sites are numbered by element in the order of the structure's list, and are given only where an element's atoms differ by 0.05 e or more.", "A Bader charge is not an oxidation state: in a salt it's usually smaller, and in an alloy it also counts how the atoms share the space.", "Our own script averages the atoms' charges, and gives any maximum of the density on a bond between two like atoms of a non-metal or metalloid to those atoms.", "The remaining notes are on the crystal's structure and ground state.", "r²SCAN can choose the wrong magnetic order, or give one to a crystal that really has none."], "caution": "The crystal's structure or ground state is in some doubt; see the notes after the results.", "structure": {"cell": {"a": 6.485, "b": 7.255, "c": 11.347, "beta": 124.62}, "sites": [["La", "4e", 0.2132, 0.1002, 0.7482], ["Mn", "2a", 0, 0, 0], ["Sc", "2d", 0.5, 0, 0.5], ["S", "4e", 0.1282, 0.1833, 0.4455], ["S", "4e", 0.2601, 0.68, 0.4502], ["S", "4e", 0.3486, 0.0219, 0.2393]], "relaxed_in": "r²SCAN", "starting_structure": "a calculated one from the Alexandria database"}, "values": {"mean_charges_e": {"La": 1.96, "Mn": 1.36, "Sc": 1.85, "S": -1.19}, "charges_of_unlike_sites_e": {"S1": -1.24, "S2": -1.17, "S3": -1.15}, "mean_basin_volumes_Å3": {"La": 20.5, "Mn": 10.2, "Sc": 10.0, "S": 26.4}}, "ground_state": {"method": "r²SCAN", "program": "our DFT code", "energy_above_hull_meV_per_atom": 28, "magnetic_order": "antiferromagnetic"}, "notes_on_the_results": {"notes": ["The remaining notes are on the crystal's structure and ground state.", "Calculated moments can open a gap as narrow as this crystal's in one that is really a metal, as r²SCAN's do in TaSe₂, though a real gap may also be wider."]}, "run_times": {"this_property": ["Our DFT code, r²SCAN single point with Bader charges (40 atoms, 112 k-points, spin-polarised): 4.5 min on 16 vCPUs (AMD EPYC)."]}}